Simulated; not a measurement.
{"formula": "BaPtH6", "space_group": "R-3m", "property": "effective masses", "method": {"name": "r²SCAN without spin–orbit coupling or phonons, as the bare bands' conductivity masses, averaged over each edge's carriers at 300 K", "program": "The DFT code and BoltzTraP2 26.3.1", "known_error": "In our tests against HSE06 with spin–orbit coupling, r²SCAN's mean masses were 8% off for the electrons of 12 semiconductors and 13% off for the holes of nine, which were mostly too light."}, "notes": ["A carrier's mass is the harmonic mean over directions.", "The distance to the next band is the least at one k-point, among the states within 0.1 eV of the edge.", "Spin–orbit coupling on its heavy atoms can change the masses markedly.", "Spin–orbit coupling splits a degenerate valence top, and can make the holes' density-of-states mass lighter.", "Coordinates of k are in the reciprocal axes of the conventional cell.", "The remaining notes are on the crystal's structure and ground state.", "The gap in r²SCAN is typically 20 to 30% too narrow, by our tests.", "With spin–orbit coupling a gap in r²SCAN is usually too narrow, so it needn't be nearer the real one than the gap without."], "values": {"electron_mass_mₑ": 0.46, "electron_masses_by_direction_mₑ": {"in the ab plane": 0.45, "along c": 0.5}, "electron_density_of_states_mass_mₑ": 1.3, "effective_density_of_conduction_states_at_300_K_per_cm3": 3.8e+19, "conduction_bottom_at": "zone-boundary point k = (0, 0.5, 1)", "distance_to_the_next_conduction_band_eV": 3.23, "hole_mass_mₑ": 0.93, "hole_masses_by_direction_mₑ": {"in the ab plane": 1.1, "along c": 0.71}, "hole_density_of_states_mass_mₑ": 1.4, "effective_density_of_valence_states_at_300_K_per_cm3": 4.3e+19, "valence_top_at": "Γ", "distance_to_the_next_valence_band_eV": 0.0}, "structure": {"cell": {"a": 5.09, "c": 12.768}, "sites": [["Ba", "3a", 0, 0, 0], ["Pt", "3b", 0, 0, 0.5], ["H", "18h", 0.154, 0.846, 0.4288]], "relaxed_in": "r²SCAN", "starting_structure": "a calculated one, made by putting other elements into a structure from the Materials Project or the Crystallography Open Database and relaxing it with the learned potential PET-OMat"}, "ground_state": {"method": "r²SCAN", "program": "dft", "energy_above_hull_meV_per_atom": 0, "magnetic_order": "none"}, "notes_on_the_results": {"notes": ["Two bands meet at the valence top, to within 5 meV."]}, "run_times": {"this_property": ["r²SCAN single point with band energies, 4 runs (8 atoms, 98 k-points): from 7 s (bands at 65 k-points) to 8 s (bands at 255 k-points) on 4 vCPUs (AMD EPYC), summing to 29 s.", "r²SCAN single point with band energies, 2 runs (8 atoms, 98 k-points, bands at 320 k-points): 4 to 5 s each on 16 vCPUs (AMD EPYC).", "BoltzTraP2, band interpolation and Boltzmann transport (8 atoms, 4 bands, 742 irreducible k-points): 45 s on 4 vCPUs (AMD EPYC).", "Together these used 7.3 vCPU-minutes."]}}